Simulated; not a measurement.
{"formula": "Sr2ZnSn2OS6", "space_group": "P-42_1m", "property": "relaxed structure and ground state", "method": {"name": "revPBE", "program": "dft", "in_general": "The crystal is relaxed with density functional theory in a plane-wave PAW code, using revPBE, a GGA functional, with spin. DFT starts from a learned potential's guess (PET-MAD or PET-OMat) where that lies near the starting structure, and from the starting structure too where the guess goes far. A few collinear magnetic orders are tried wherever a moment survives, and the relaxation keeps the starting symmetry unless such an order lowers it. All this is at 0 K, for perfectly ordered crystals, without zero-point energy, spin–orbit coupling, a Hubbard U or long-range dispersion forces."}, "values": {"volume_Å3_per_atom": 26.47, "density_g_per_cm3": 3.59, "formation_energy_eV_per_atom": -1.167, "band_gap_eV": 1.93, "least_direct_gap_eV": 1.98, "magnetic_order": "none"}, "structure": {"cell": {"a": 9.884, "c": 6.503}, "sites": [["Sr", "4e", 0.1578, 0.6578, 0.4912], ["Zn", "2a", 0, 0, 0], ["Sn", "4e", 0.3675, 0.8675, 0.9351], ["O", "2c", 0, 0.5, 0.2055], ["S", "4e", 0.3668, 0.8668, 0.2992], ["S", "8f", 0.0634, 0.1655, 0.2452]], "relaxed_in": "revPBE", "starting_structure": "a measured one from the Crystallography Open Database", "before_relaxation": {"space_group": "P-42_1m", "cell": {"a": 9.664, "c": 6.33}, "sites": [["Sr", "4e", 0.1571, 0.6571, 0.4916], ["Zn", "2a", 0, 0, 0], ["Sn", "4e", 0.3664, 0.8664, 0.9294], ["O", "2c", 0, 0.5, 0.2106], ["S", "4e", 0.366, 0.866, 0.296], ["S", "8f", 0.0637, 0.1642, 0.2521]]}}, "measured": ["The calculation began from the structure of COD 1566786 (Cheng et al., Chemical Science, 2022, doi:10.1039/D2SC00099G)."], "notes_on_the_results": {"notes": ["Relaxed Sr₂ZnSn₂OS₆: space group P-42_1m, 24 atoms in the primitive cell, 26.47 Å³ per atom, 3.59 g/cm³", "Neighbours: Sr has 1 O at 2.88 Å and 7 S at 3.18 to 3.25 Å. Zn has 4 S at 2.37 Å [ZnS₄ tetrahedron, angles 95 to 117°]. Sn has 1 O at 2.07 Å and 3 S (1 at 2.37 and 2 at 2.41 Å) [SnOS₃ tetrahedron, angles 97 to 119°]. O has 2 Sn at 2.07 Å (127° apart) and 2 Sr at 2.88 Å. S1 has 1 Sn at 2.37 Å and 3 Sr (1 at 3.18 and 2 at 3.19 Å). S2 has 1 Zn at 2.37 Å, 1 Sn at 2.41 Å (Zn–S–Sn 109°) and 2 Sr at 3.22 and 3.25 Å. The shortest Sn–Sn distance is 3.70 Å, Zn–Sn 3.88 Å and Sr–Sn 4.00 Å.", "Formation energy: −1.167 eV per atom, from fcc Sr (space group Fm-3m, ferromagnetic in revPBE, unlike the real metal), hcp Zn (space group P6_3/mmc), grey Sn (space group Fd-3m), O₂ molecules and orthorhombic S₈ (space group Fddd).", "Magnetism: no moments survive from a start with parallel spins.", "Band gap (revPBE): 1.93 eV, indirect, from M to Γ. The least direct gap is 1.98 eV, at Γ."]}, "run_times": {"this_calculation": ["The learned potential PET-MAD, first guess at the structure, which DFT may not use (24 atoms): 14 s on 4 vCPUs (AMD EPYC).", "revPBE single point, 2 runs (24 atoms): 29 s (16 k-points, spin-polarised) and 34 s (72 k-points) on 4 vCPUs (AMD EPYC).", "revPBE relaxation (24 atoms, 16 k-points, 7 steps): 36 s on 4 vCPUs (AMD EPYC).", "revPBE single point with band energies (24 atoms, 16 k-points, bands at 37 k-points): 13 s on 16 vCPUs (AMD EPYC).", "revPBE single point with band energies (24 atoms, 16 k-points, bands at 13 k-points): 26 s on 4 vCPUs (AMD EPYC).", "Together these used 13 vCPU-minutes."]}}